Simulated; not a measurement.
{"formula": "BaS3O9", "space_group": "P2_1", "property": "Seebeck coefficient against doping and temperature", "of": {"carriers": "holes"}, "method": {"name": "Boltzmann equation at a constant relaxation time, on HSE06's bands with spin–orbit coupling, as our own script fitted them to its levels and r²SCAN's", "program": "The DFT code and BoltzTraP2 26.3.1", "known_error": "In our only tests with gaps over 1 eV in r²SCAN, on three oxides and TiCoSb, whose gaps reach 2.2 eV, it fell short of all 14 measured coefficients, typically by a third."}, "notes": ["BoltzTraP2 interpolated the bands from 32 k-points that symmetry leaves distinct, and misses further points near the edges by about 1 meV.", "Each mass is that of one parabolic band with as many holes and the same conductivity or Seebeck coefficient.", "The values without an axis are for grains of all orientations side by side. In so low a symmetry the axes are the conductivity's principal ones, which are found anew at each doping and temperature.", "While one sign of carrier conducts, the coefficient depends on how the relaxation time changes with energy, and not on its length. The second set of values has scattering in proportion to the density of states, which in doped crystals missed measurements by more, nearly always falling short, and sometimes had the wrong sign.", "Doping only moves the Fermi level in the static crystal's bands, which is crude at 10²¹ per cm³. Phonon drag and polarons are left out, and whether the crystal can be so doped or so heated isn't calculated.", "The remaining notes are on the crystal's structure and ground state.", "The gap in r²SCAN is typically 20 to 30% too narrow, by our tests."], "caution": "Some of these results are doubtful; see the notes after them.", "values": {"net_doping_per_cm3": [1e+18, 1e+19, 1e+20, 1e+21], "seebeck_coefficient_microvolt_per_K": {"300 K": [792, 594, 395, 191], "600 K": [798, 600, 401, 195], "900 K": [807, 609, 410, 206]}, "seebeck_coefficient_with_scattering_by_density_of_states_microvolt_per_K": {"300 K": [790, 592, 393, 194], "600 K": [804, 606, 407, 202], "900 K": [815, 617, 418, 214]}, "seebeck_coefficient_by_axis_microvolt_per_K": {"best conducting": {"300 K": [790, 592, 393, 189], "600 K": [797, 599, 400, 194], "900 K": [803, 604, 405, 200]}, "second": {"300 K": [803, 604, 405, 199], "600 K": [801, 602, 403, 197], "900 K": [810, 611, 412, 208]}, "third": {"300 K": [756, 557, 358, 158], "600 K": [786, 588, 389, 186], "900 K": [825, 627, 428, 230]}}, "conductivity_over_relaxation_time_1e18_per_ohm_m_s": {"300 K": [0.0007, 0.007, 0.07, 0.64], "600 K": [0.00042, 0.0042, 0.041, 0.38], "900 K": [0.0003, 0.003, 0.029, 0.27]}, "conductivity_over_relaxation_time_by_axis_1e18_per_ohm_m_s": {"best conducting": {"300 K": [0.0011, 0.011, 0.11, 0.99], "600 K": [0.00064, 0.0064, 0.063, 0.58], "900 K": [0.00045, 0.0045, 0.045, 0.41]}, "second": {"300 K": [0.00084, 0.0084, 0.084, 0.8], "600 K": [0.00052, 0.0052, 0.052, 0.48], "900 K": [0.00038, 0.0038, 0.037, 0.35]}, "third": {"300 K": [0.00018, 0.0018, 0.017, 0.14], "600 K": [8.7e-05, 0.00087, 0.0086, 0.076], "900 K": [6.2e-05, 0.00062, 0.0061, 0.056]}}, "fermi_level_below_the_valence_band_top_eV": {"300 K": [-0.2, -0.14, -0.08, -0.02], "600 K": [-0.43, -0.31, -0.19, -0.07], "900 K": [-0.67, -0.49, -0.31, -0.13]}, "conductivity_mass_in_electron_masses": {"300 K": [40, 40, 41, 44], "600 K": [68, 68, 68, 74], "900 K": [95, 95, 96, 100]}, "seebeck_mass_in_electron_masses": {"300 K": [10, 10, 10, 8.9], "600 K": [5.3, 5.3, 5.2, 4.6], "900 K": [3.8, 3.8, 3.7, 3.4]}, "highest_power_factor_over_relaxation_time_1e10_W_per_m_K2_s": {"300 K": 2.4, "600 K": 1.4, "900 K": 1.1}, "doping_at_that_power_factor_per_cm3": {"300 K": 9e+20, "600 K": 9e+20, "900 K": 1e+21}, "seebeck_coefficient_at_that_power_factor_microvolt_per_K": {"300 K": 198, "600 K": 206, "900 K": 206}, "gap_of_these_bands_eV": 4.77}, "structure": {"cell": {"a": 8.088, "b": 7.867, "c": 7.592, "beta": 121.82}, "sites": [["Ba", "2a", 0.2745, 0, 0.3227], ["S", "2a", 0.1066, 0.136, 0.7299], ["S", "2a", 0.2145, 0.5145, 0.2502], ["S", "2a", 0.3748, 0.5221, 0.8743], ["O", "2a", 0.0718, 0.4971, 0.3401], ["O", "2a", 0.0903, 0.5546, 0.0325], ["O", "2a", 0.0181, 0.3013, 0.7036], ["O", "2a", 0.3081, 0.6905, 0.795], ["O", "2a", 0.166, 0.0966, 0.5864], ["O", "2a", 0.2503, 0.0945, 0.944], ["O", "2a", 0.3083, 0.3498, 0.2993], ["O", "2a", 0.3533, 0.6497, 0.3688], ["O", "2a", 0.4278, 0.4149, 0.7565]], "relaxed_in": "r²SCAN", "starting_structure": "a calculated one from the Alexandria database"}, "ground_state": {"method": "r²SCAN", "program": "dft", "energy_above_hull_meV_per_atom": 3, "magnetic_order": "none"}, "notes_on_the_results": {"notes": ["The holes are so heavy that they may hop rather than move in bands, which the calculation assumes.", "The bands are r²SCAN's, corrected by a fit to HSE06's own levels at 36 k-points. Near the edges the fit misses a point that is left out of it by about 1 meV, on average.", "The bands have a gap of 4.77 eV, against a gap of 3.41 eV in r²SCAN with spin–orbit coupling.", "Within 0.3 eV of their top, the valence bands have maxima at the zone-boundary point k = (0.5, 0, 0) (one valley) and at the zone-boundary point k = (0, 0.5, 0.5) (one valley, 0.02 eV lower). Here k is in the reciprocal axes of the conventional cell. Valleys with a barrier of under 15 meV between them count as one.", "The highest power factor is sought among the dopings of 10¹⁷ to 10²¹ per cm³ that give the coefficient the carriers' own sign, and leave the Fermi level within 0.5 eV of the gap. At 900 K it is still rising at one of those limits.", "The remaining notes are on the crystal's structure and ground state.", "The crystal's relaxation moved far from the starting structure."]}, "run_times": {"this_property": ["r²SCAN+SOC single point with band energies, 3 runs (26 atoms, 3×3×3 k-mesh): from 29 s (bands at 6 k-points) to 82 s (bands at 32 k-points) on 16 vCPUs (Intel Xeon), summing to 2.9 min.", "Gaussian-process model of a hybrid's correction to the bands, 3 runs: 1 to 2 s each on 4 vCPUs (Intel Xeon), summing to 4 s.", "HSE06+SOC single point with band energies, 3 runs (26 atoms, 12 k-points, light settings): from 3.2 min (bands at 9 k-points) to 3.9 min (bands at 12 k-points) on 32 vCPUs (Intel Xeon), summing to 11 min.", "BoltzTraP2, band interpolation and Boltzmann transport (26 atoms, 30 bands, 32 irreducible k-points): 7 s on 4 vCPUs (Intel Xeon).", "BoltzTraP2, band interpolation and search for valleys (26 atoms, 30 bands, 32 irreducible k-points): 2 s on 4 vCPUs (Intel Xeon).", "Together these used 6.5 vCPU-hours."]}}